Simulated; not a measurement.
{"stack_from_the_bottom_up": "NiAl(110) | about 3 C atoms per nm² | NiAl(110)", "subject": "The electrical resistance and the adhesion of a join that holds foreign atoms, such as an etch, a precursor or the air leaves, as at the floor of a via in a chip's wiring.", "series": ["Conductors on both sides of about 3 C atoms per nm² (what changes is the conductor)", "C between two crystals of NiAl(110) (what changes is its amount)", "About 3 foreign atoms per nm² between two crystals of NiAl(110) (what changes is their element)"], "method": {"structure": "Plane-wave PAW r²SCAN in our DFT code, at 0 K, with a smooth cutoff centred on 480 eV and no spin–orbit coupling. The slab has 100 atoms and 58 Å², with vacuum beyond it and a dipole correction. Its crystals share one plane lattice, at which each bulk was relaxed along the normal. Each lead's outer planes keep that bulk's spacing, and the upper ones move as one block. The rest was relaxed with 12 k-points in the plane and 0.2 eV of Gaussian smearing, without spin.", "search": "The learned potentials PET-MAD-XS and PET-MAD proposed forms, in 1,170 relaxations and short anneals. Those varied each crystal's translation and twin, the foreign atoms' places, those of a compound's unlike atoms, and the number of each lead's atoms at its face (by whole formula units), which come from or go to its bulk. 4 of 4 independent searches ended within 0.01 J/m² of PET-MAD's lowest. r²SCAN relaxed 13 forms, and the lowest that kept both leads' crystals whole is given. The faces, their orientation and the repeat were chosen, and the foreign atoms were kept at the join and from forming a gas's molecules, so their loss wasn't tried.", "resistance": "Landauer transmission at zero bias between two semi-infinite perfect crystals, from plane-wave PAW DFT in our DFT code, in r²SCAN, PBEsol and LAK (the meta-GGA of Lebeda, Aschebrock and Kümmel), all on one structure. The junction's potential comes from a slab of 200 atoms, with about 15 Å or more of each crystal, k-points that span 38 Å or more, a Gaussian smearing of 0.1 eV and no search for lower electronic states. Each crystal's potential comes from a bulk run of its own. The plane waves fade out smoothly around 480 eV in r²SCAN, 390 eV in PBEsol and 570 eV in LAK. The conductance per area, G, is averaged over the electrons' energies at 300 K, with the atoms at rest, and is summed over 86 inequivalent k-points in r²SCAN, on a fixed mesh of 14×12. With G₁ and G₂ the perfect crystals' ballistic conductances, the specific resistance is 1/G − (1/G₁ + 1/G₂)/2, a formula that takes the arriving electrons' directions to be randomised. 1 fΩ m² is 10⁻¹⁵ Ω m².", "adhesion": "The work of separation is the least that was found for a cut at the join, with the foreign atoms free to take any place on either face, so a fast crack may need more. The leads' atoms only relax after each such move, though that can rebuild a face. None comes from or goes to the bulk on parting, so the faces keep any vacancies of the join. The potentials relaxed 692 partings, and r²SCAN their best 6. Those came from two independent searches, whose works agreed within 0.01 J/m². They tried other places for the foreign atoms only in cuts that ran among them or within about a plane of the nearest, though then from any depth, and only relaxed the other cuts. Each half keeps the stack's plane lattice, and was shaken and relaxed by r²SCAN, with no other search for reconstructions. The energies are single points with 30 k-points and 0.15 eV of smearing, extrapolated to none, each with a search for lower electronic states, which tries other magnetic orders in r²SCAN only. PBEsol and RPBE use r²SCAN's structures, scaled evenly to their own mean volume of the two leads."}, "checks_and_errors": {"resistance": "This method missed its lab check. On sharp joins of 27 pairs of elemental metals, the main method differed from the resistances measured in cold, mostly sputtered multilayers by a factor of 1.8 on average, with 16 too high, and several off by over threefold. A magnet counted by a quarter of the sum of its two spins' resistances. Without the 4 pairs that mix most in those samples the mean factor was 1.6. Where two pairs' measurements differ by over 75%, it ordered them rightly 83% of the time. Through a layer of h-BN it was many orders of magnitude under the one measurement, whose transferred sheet may not have been in clean contact. We found no usable measurement for a conducting liner, a residue or a compound's join. As a second code, SIESTA with TBtrans repeated 88 of our smaller junctions in PBEsol, on the same structures and by the same formula. Of those, 53 had a liner or residue, and 81 were drawn at random. It gave no result on 2 more. It hadn't finished 2 more. Our DFT code's whole resistance differed from SIESTA's by a median 1.9%, and by at most 17%.", "adhesion": "Works of adhesion missed our lab check, on 12 similar pairs, nearly all with Cu. Clean cells at 0 K differed from the measurements, most of which were made hot, by 99% of their size on average (10 too high).", "our_tests_of_these_stacks": "In 12 stacks, longer leads with refined k-points moved the resistance by under 4%, but by 9% through graphene. In eight, denser k-points moved the work by under 1%. The structure is far less sure. Nearly tied forms have differed twofold in resistance. In ten such joins a repeat of 1.6 to 2 times the area, with nearly the same amount, changed the resistance by a median 11% and by up to 33%. It changed the work by a median 11% and by up to 43%, except that the weakest join's doubled. Those changes include any misses of the searches. In 12 drawn at random, a search of twice the effort from another seed ended over 0.01 J/m² lower twice and higher twice, by up to 0.09 J/m² (about 4% of a typical work). ", "limits": "A join with foreign atoms is in the lowest form that was found with the conductors' faces free to rearrange, and not as a process would leave it. Leads of one conductor are aligned or twinned, so their clean join has no ordinary grain boundary and little or no resistance, whereas two conductors' has its own. The repeat is too small for wide islands. Semilocal functionals can make an oxide or a halide conduct too well."}, "layers_in_r²SCAN": {"lower NiAl": {"crystal": "CsCl type", "surface_cells": 5, "principal_strains_in_the_plane_percent": [0.0, 0.0], "strain_along_the_normal_percent": 0.0}, "C": {"atoms": {"C": 2}, "atoms_per_nm2": 3.4, "range_of_their_heights_A": 1.02}, "upper NiAl": {"crystal": "CsCl type", "surface_cells": 5, "principal_strains_in_the_plane_percent": [0.0, 0.0], "strain_along_the_normal_percent": 0.0, "least_angle_between_its_closest_rows_and_those_of_the_crystal_below_deg": 0}, "the_conductor's_atoms_at_the_join_beyond_two_perfect_faces": -2}, "resistance": {"by_method": {"r²SCAN": {"specific_resistance_fOhm_m2": 0.331, "conductance_per_fOhm_m2": 0.7664, "perfect_crystal's_ballistic_conductance_per_fOhm_m2": 1.03, "percent_of_channels_reflected": 25.3, "change_in_the_resistance_on_every_other_k_point_percent": 0.4}, "PBEsol": {"specific_resistance_fOhm_m2": 0.322, "conductance_per_fOhm_m2": 0.7741, "perfect_crystal's_ballistic_conductance_per_fOhm_m2": 1.03, "percent_of_channels_reflected": 24.9, "change_in_the_resistance_on_every_other_k_point_percent": 2.1}, "LAK": {"specific_resistance_fOhm_m2": 0.336, "conductance_per_fOhm_m2": 0.7621, "perfect_crystal's_ballistic_conductance_per_fOhm_m2": 1.02, "percent_of_channels_reflected": 25.6, "change_in_the_resistance_on_every_other_k_point_percent": -0.1}}, "range_across_methods_as_percent_of_their_mean": 4.2, "what_it_adds_to_a_via_of_10_by_10_nm_in_r²SCAN_ohm": 3.31}, "adhesion": {"the weakest cut": {"work_of_separation_J_m2": {"r²SCAN": 3.19, "PBEsol": 3.32, "RPBE": 2.56}, "C_atoms_on_each_half": {"lower": 0, "upper": 2}, "outer_layers_of_each_relaxed_half_ending_at_its_face": {"lower": "5 Al + 5 Ni / 5 Al + 5 Ni / 5 Al + 4 Ni", "upper": "5 Al + 5 Ni / 5 Al + 5 Ni / 5 Ni + 4 Al + 2 C"}, "work_functions_of_the_parted_faces_in_r²SCAN_eV": {"lower half": 4.79, "upper half": 4.82}}}, "other_low_forms": [{"r²SCAN_energy_over_the_given_form_J_m2": 0.01, "r²SCAN_specific_resistance_fOhm_m2": 0.351}, {"r²SCAN_energy_over_the_given_form_J_m2": 0.015, "r²SCAN_specific_resistance_fOhm_m2": 0.325}], "with_copper_for_comparison": {"Cu(111) | about 3 C atoms per nm² | Cu(111)": {"specific_resistance_fOhm_m2": {"r²SCAN": 0.305, "PBEsol": 0.303, "LAK": 0.311}, "work_of_separation_J_m2": {"r²SCAN": 2.79, "PBEsol": 2.99, "RPBE": 1.94}}}, "bonds_and_charges_in_r²SCAN": {"C": {"its_atoms": {"C": {"atoms": 2, "mean_bader_charge_e": -0.79}}, "their_neighbours": {"C-C": {"shortest_A": 1.43, "within_1.82_A": {"for_each_atom": 1.0, "mean_A": 1.43}}, "C-Al": {"shortest_A": 2.22, "within_2.36_A": {"for_each_atom": 1.0, "mean_A": 2.23}}, "C-Ni": {"shortest_A": 2.0, "within_2.47_A": {"for_each_atom": 4.0, "mean_A": 2.02}}}, "the_leads'_atoms_within_its_range_of_heights": {"Ni": {"atoms": 5, "mean_bader_charge_e": -1.54}, "Al": {"atoms": 4, "mean_bader_charge_e": 1.82}}, "the_leads'_atoms_that_it_touches_beyond_that_range": {"Al": {"atoms": 2, "mean_bader_charge_e": 2.0}, "Ni": {"atoms": 4, "mean_bader_charge_e": -1.34}}}, "the leads' deeper relaxed planes": {"lower NiAl": {"Al": {"atoms": 10, "mean_bader_charge_e": 1.91}, "Ni": {"atoms": 10, "mean_bader_charge_e": -1.98}}, "upper NiAl": {"Ni": {"atoms": 8, "mean_bader_charge_e": -1.99}, "Al": {"atoms": 9, "mean_bader_charge_e": 1.91}}}, "net_bader_charge_e_per_nm2": {"C": -2.7}}, "notes": ["From the bottom up, the repeat's layers of atoms around the C are 5 Al + 5 Ni / 5 Al + 4 Ni / 5 Ni + 4 Al + 2 C (over 1.0 Å) / 5 Al + 5 Ni / 5 Al + 5 Ni, with 2.0, 2.0, 2.0 and 2.0 Å between their mean heights. Those foreign atoms have 1 bond to each other. The plane there that the fewest bonds between the leads' atoms cross has 94% as many as in the lower crystal, counting a bond as fading from 2.55 to 2.85 Å."], "structure": {"about": "The relaxed slab. Its first 20 atoms and its next 20 are perfect crystal, which the lower and the upper lead continue.", "cell_A": [[7.0148, 0.0, 0.0], [2.3382, 8.267, 0.0], [0.0, 0.0, 32.0]], "atoms_A": [["Al", 7.015, 2.48, 8.525], ["Al", 2.338, 5.787, 8.525], ["Al", 2.338, 0.827, 8.525], ["Al", 4.676, 4.133, 8.525], ["Al", 7.015, 7.44, 8.525], ["Ni", 4.676, 1.653, 8.525], ["Ni", 7.015, 4.96, 8.525], ["Ni", 0.0, 0.0, 8.525], ["Ni", 2.338, 3.307, 8.525], ["Ni", 4.676, 6.614, 8.525], ["Al", 5.846, 0.827, 6.5], ["Al", 1.169, 4.133, 6.5], ["Al", 3.507, 7.44, 6.5], ["Al", 3.507, 2.48, 6.5], ["Al", 5.846, 5.787, 6.5], ["Ni", 3.507, 0.0, 6.5], ["Ni", 5.846, 3.307, 6.5], ["Ni", 8.184, 6.614, 6.5], ["Ni", 1.169, 1.653, 6.5], ["Ni", 3.507, 4.96, 6.5], ["Ni", 3.477, 4.898, 22.647], ["Ni", 5.815, 8.205, 22.647], ["Ni", 5.815, 3.245, 22.647], ["Ni", 8.153, 6.552, 22.647], ["Ni", 1.138, 1.591, 22.647], ["Al", 5.815, 5.725, 22.647], ["Al", 5.815, 0.765, 22.647], ["Al", 8.153, 4.072, 22.647], ["Al", 3.477, 7.378, 22.647], ["Al", 3.477, 2.418, 22.647], ["Ni", 4.646, 6.552, 24.672], ["Ni", 4.646, 1.591, 24.672], ["Ni", 6.984, 4.898, 24.672], ["Ni", 9.322, 8.205, 24.672], ["Ni", 2.308, 3.245, 24.672], ["Al", 6.984, 7.378, 24.672], ["Al", 6.984, 2.418, 24.672], ["Al", 2.308, 5.725, 24.672], ["Al", 2.308, 0.765, 24.672], ["Al", 4.646, 4.072, 24.672], ["Al", 3.543, 7.464, 14.587], ["Al", 3.521, 2.44, 14.586], ["Al", 5.839, 5.828, 14.575], ["Al", 5.734, 0.754, 14.541], ["Al", 1.198, 4.155, 14.519], ["Ni", 8.21, 6.584, 14.567], ["Ni", 1.09, 1.697, 14.658], ["Ni", 3.499, 4.999, 14.566], ["Ni", 6.989, 0.088, 16.586], ["Ni", 5.91, 3.239, 14.663], ["Al", 2.334, 5.782, 12.538], ["Al", 2.349, 0.805, 12.626], ["Al", 4.687, 4.121, 12.586], ["Al", 6.981, 7.445, 12.586], ["Al", 7.018, 2.477, 12.556], ["Ni", 7.006, 4.973, 12.56], ["Ni", -0.004, -0.003, 12.58], ["Ni", 2.355, 3.277, 12.567], ["Ni", 4.65, 6.587, 12.533], ["Ni", 4.682, 1.666, 12.528], ["Al", 1.169, 4.126, 10.547], ["Al", 3.498, 7.443, 10.54], ["Al", 3.501, 2.477, 10.536], ["Al", 5.845, 5.781, 10.536], ["Al", 5.848, 0.816, 10.54], ["Ni", 5.837, 3.293, 10.55], ["Ni", 8.172, 6.61, 10.536], ["Ni", 1.175, 1.644, 10.548], ["Ni", 3.514, 4.962, 10.544], ["Ni", 3.498, -0.004, 10.557], ["Ni", 2.197, 3.227, 16.57], ["Ni", 4.651, 6.565, 16.618], ["Ni", 4.79, 1.661, 16.626], ["Ni", 7.008, 4.815, 16.564], ["Al", 2.429, 0.747, 16.525], ["Al", 4.587, 4.121, 16.578], ["Al", 6.997, 7.384, 16.558], ["Al", 2.313, 5.78, 16.595], ["Ni", 1.082, 1.627, 18.5], ["Ni", 3.486, 4.928, 18.599], ["Ni", 5.82, 8.198, 18.588], ["Ni", 5.856, 3.188, 18.505], ["Ni", 8.158, 6.564, 18.613], ["Al", 3.457, 2.429, 18.598], ["Al", 5.835, 5.709, 18.602], ["Al", 5.792, 0.729, 18.661], ["Al", 1.164, 4.111, 18.644], ["Al", 3.481, 7.396, 18.612], ["Ni", 2.322, 3.254, 20.641], ["Ni", 4.653, 6.558, 20.631], ["Ni", 4.637, 1.591, 20.634], ["Ni", 6.986, 4.897, 20.647], ["Ni", 9.323, 8.209, 20.644], ["Al", 4.66, 4.068, 20.606], ["Al", 6.975, 7.372, 20.636], ["Al", 6.989, 2.422, 20.624], ["Al", 2.317, 5.733, 20.635], ["Al", 2.3, 0.776, 20.605], ["C", 6.723, 2.033, 17.1], ["C", 7.283, 2.876, 16.083]]}, "run_times": ["r²SCAN relaxation of a bulk crystal, in our DFT code (2 atoms): 6 s on 8 vCPUs (AMD EPYC).", "r²SCAN relaxation of the bulk crystals on their common plane lattice, in our DFT code (2 atoms): 13 s on 16 vCPUs (AMD EPYC).", "search for the stack's forms with the learned potentials PET-MAD-XS and PET-MAD, 4 runs (100 atoms): 1,637 to 3,475 s each on 16 vCPUs (AMD EPYC).", "r²SCAN relaxation of the stack, in our DFT code, 13 runs (98 to 102 atoms): 92 to 550 s each on 16 vCPUs (AMD EPYC, Intel Xeon).", "r²SCAN single point of a strained bulk crystal, in our DFT code (2 atoms): 12 s on 16 vCPUs (AMD EPYC).", "r²SCAN single point, in our DFT code, 5 runs (49 to 100 atoms): 346 to 1,932 s each on 16 vCPUs (AMD EPYC, Intel Xeon).", "search for the weakest cut with the learned potentials PET-MAD-XS and PET-MAD, 2 runs (100 atoms): 164 to 173 s each on 16 vCPUs (AMD EPYC).", "r²SCAN relaxation of one of the parted halves, in our DFT code, 12 runs (39 to 61 atoms): 34 to 178 s each on 16 vCPUs (AMD EPYC, Intel Xeon).", "PBEsol relaxation of a bulk crystal, in our DFT code (2 atoms): 8 s on 8 vCPUs (AMD EPYC).", "PBEsol single point, in our DFT code, 3 runs (49 to 100 atoms): 230 to 502 s each on 16 vCPUs (Intel Xeon).", "RPBE relaxation of a bulk crystal, in our DFT code (2 atoms): 11 s on 8 vCPUs (AMD EPYC).", "RPBE single point, in our DFT code, 3 runs (49 to 100 atoms): 219 to 933 s each on 16 vCPUs (Intel Xeon).", "r²SCAN transmission in our DFT code, 3 runs (200 atoms): 71 to 73 s each on one H100.", "PBEsol transmission in our DFT code (200 atoms): 54 s on one H100.", "LAK transmission in our DFT code (200 atoms): 135 s on one H100."]}